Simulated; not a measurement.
{"formula": "Ra2EuSbO6", "space_group": "Fm-3m", "property": "relaxed structure and formation energy", "method": {"name": "r²SCAN", "program": "dft", "known_error": "On oxides and halides in our tests, it missed measured formation enthalpies by 0.07 eV per atom and volumes by 1% on average."}, "notes": ["DFT took every step of the relaxation. No distortion of lower symmetry was looked for, except any that an order of spins or orbitals brings, so the crystal may be unstable against one.", "The hull is built from a list of measured and predicted phases of these elements, in the same method. Most of those were relaxed by a learned potential and then loosely by DFT, which in a few left the potential's cell as it was.", "Nearly all the compounds of Ra from which the hull is built are copies of like elements' compounds, so a missing competing phase is likelier than usual.", "r²SCAN puts Eu's filled 4f levels too high, which narrows the gap of a compound of divalent Eu or closes it, and its volume can be 5% too small. It also binds trivalent Eu too weakly, by about 0.6 eV for each Eu atom beyond its usual error, in our test against measurement.", "Radium has no stable isotope, so this crystal is radioactive.", "Beside the open 4f shell of trivalent Ce, Eu or Yb, the gap in r²SCAN usually opens at the 4f levels, and was 4 to 8 times too narrow in our tests on five oxides.", "r²SCAN can choose the wrong magnetic order, or give one to a crystal that really has none."], "caution": "Some of these results are doubtful; see the notes after them.", "values": {"formation_energy_eV_per_atom": -2.684, "energy_above_hull_meV_per_atom": 0, "cohesive_energy_eV_per_atom": 5.15, "band_gap_eV": 0.37, "gap_is_direct": false, "least_direct_gap_eV": 0.47, "density_g_per_cm3": 8.59, "volume_Å3_per_atom": 15.89, "magnetic_order": "ferromagnetic", "kind_of_order_is_decided_in_this_method": true, "net_moment_μB_per_formula_unit": 6.0, "dimensions_of_bonding": 3, "is_polar": false, "nearest_neighbours_Å": {"Sb–O": 2.0, "Eu–O": 2.29, "Ra–O": 3.04}, "neighbours": {"Ra": "12 O at 3.04 Å [RaO₁₂ cuboctahedron]", "Eu": "6 O at 2.29 Å [EuO₆ octahedron]", "Sb": "6 O at 2.00 Å [SbO₆ octahedron]", "O": "1 Sb at 2.00 Å, 1 Eu at 2.29 Å and 4 Ra at 3.04 Å"}, "shortest_distances_of_other_pairs_Å": {"Ra–Eu": 3.72, "Ra–Sb": 3.72}, "lowest_mixture_of_other_formulas": [{"formula": "Ra4Sb2O9", "space_group": "P6_3/mmc", "share_of_atoms": 0.75, "formation_energy_eV_per_atom": -2.391, "structure_is_by_analogy": true}, {"formula": "Eu2O3", "space_group": "Ia-3", "share_of_atoms": 0.25, "formation_energy_eV_per_atom": -3.137}], "energy_above_that_mixture_meV_per_atom": -107}, "structure": {"cell": {"a": 8.598}, "sites": [["Ra", "8c", 0.25, 0.25, 0.25], ["Eu", "4a", 0, 0, 0], ["Sb", "4b", 0.5, 0.5, 0.5], ["O", "24e", 0.2668, 0, 0]], "relaxed_in": "r²SCAN", "before_relaxation": {"source": "a guess, made by putting other elements into another crystal's structure, with its cell estimated from like compounds, by learned potentials and a fit to DFT's volumes", "space_group": "Fm-3m", "cell": {"a": 8.642}, "sites": [["Ra", "8c", 0.25, 0.25, 0.25], ["Eu", "4a", 0, 0, 0], ["Sb", "4b", 0.5, 0.5, 0.5], ["O", "24e", 0.2662, 0, 0]]}}, "notes_on_the_results": {"notes": ["Through its 12 O, Ra shares faces with 6 Ra, 4 Eu and 4 Sb, and corners with 12 Ra. Through its 6 O, Eu shares faces with 8 Ra, and corners with 6 Sb. Through its 6 O, Sb shares faces with 8 Ra, and corners with 6 Eu.", "The formation energy is relative to bcc Ra, distorted bcc Eu (antiferromagnetic in r²SCAN), rhombohedral Sb and O₂ molecules.", "No other structure of this formula was found to lie lower.", "The relaxed crystal is itself among the listed phases, one built by analogy with a form of Ba₂EuSbO₆.", "Its Eu has a moment of about 6 μB, which marks it as trivalent, or nearly so. The real trivalent ion has no moment in its ground state, since its orbital moment, which is left out here, cancels its spin. r²SCAN also puts its one empty majority-spin 4f level at or just above the Fermi level, which closes any real gap or makes it far too narrow.", "A distortion to a lower symmetry strains the crystal by up to 0.3%, which is averaged out in the structure that is given.", "Both edges of the gap belong to the majority spin. The least direct gap within one spin lies at L.", "Its bands and formation energy have no values with spin–orbit coupling, since the further runs for that didn't find the crystal's gap again, even without the coupling. In r²SCAN their gaps are 0.36 eV with it and none without it, on their own k-mesh."]}, "run_times": {"relaxation_and_ground_state": ["r²SCAN single point, 16 runs (spin-polarised): from 13 s (10 atoms, 4×4×4 k-mesh) to 2.6 min (20 atoms, 108 k-points) on 4 vCPUs, summing to 13 min.", "r²SCAN single point, 5 runs (20 atoms, spin-polarised): from 48 s (108 k-points) to 4.1 min (256 k-points) on 16 vCPUs, summing to 11 min.", "r²SCAN relaxation, 7 runs (spin-polarised): from 26 s (10 atoms, 6×6×6 k-mesh, 5 steps) to 19 min (20 atoms, 256 k-points, 6 steps) on 16 vCPUs (Intel Xeon), summing to 36 min.", "r²SCAN single point with band energies (10 atoms, 6×6×6 k-mesh, bands at 101 k-points, spin-polarised): 36 s on 16 vCPUs (Intel Xeon).", "r²SCAN single point with band energies, 3 runs (10 atoms, spin-polarised): from 24 s (4×4×4 k-mesh, bands at 13 k-points) to 93 s (6×6×6 k-mesh, bands at 27 k-points) on 4 vCPUs (Intel Xeon), summing to 3.1 min.", "r²SCAN+SOC single point with band energies (10 atoms, 4×4×4 k-mesh, bands at 13 k-points): 3.2 min on 16 vCPUs (Intel Xeon).", "Together these used 15 vCPU-hours."]}}